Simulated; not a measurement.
{"formula": "NiTiO3", "space_group": "R3c", "property": "surface energy and band edges", "of": {"face": "(1 1 -2 0)", "termination": "O, with O at 0.10 Å and O at 0.28 Å beneath it as cut"}, "method": {"name": "r²SCAN+U (U = 2.4 eV on Ni and 1.4 eV on Ti) on a slab, with HSE06 for the band edges that are marked so", "program": "dft", "known_error": "Magnets with a gap are untested, and on ten faces of other crystals ionisation energies were on average 0.8 eV too low in r²SCAN and 0.4 eV off in HSE06, and up to 1.7 and 1.1 too low. No slab in those tests had a U."}, "notes": ["The slab was started in the crystal's magnetic order, and no other was tried at the face.", "The band edges are the crystal's own, and leave out the face's states in the gap.", "The moments are sizes, for each element's outermost atoms, however deep those lie. Each is within a sphere whose radius is about 0.4 of its atom's shortest bond, so a change in that bond at the face changes the value by that alone.", "The cut breaks 10.0 Ni–O (2.04 to 2.09 Å) and 10.0 Ti–O (1.86 to 2.14 Å) bonds per nm², for the two new faces together.", "With a U, the d or f electrons at a face may have several states, and no other was sought.", "The slab is bare and stoichiometric. A learned potential (PET-OMat) chose its cut and starting positions, from which r²SCAN+U relaxed it, with its middle held. A reconstruction may have been missed.", "The remaining notes are on the crystal's structure and ground state.", "In our tests on oxides of divalent Mn or Ni, the gap in r²SCAN with a U was mostly too narrow, by up to 1.8 eV.", "r²SCAN+U can choose the wrong magnetic order, or give one to a crystal that really has none."], "caution": "The crystal's structure or ground state is in some doubt; see the notes after the results.", "structure": {"cell": {"a": 5.035, "c": 13.815}, "sites": [["Ni", "6a", 0, 0, 0], ["Ti", "6a", 0, 0, 0.2076], ["O", "18b", 0.0374, 0.3465, 0.2683]], "relaxed_in": "r²SCAN+U (U = 2.4 eV on Ni and 1.4 eV on Ti)", "starting_structure": "a calculated one from the Alexandria database", "slab": {"atoms": 70, "thickness_A": 17.6, "surface_cell": {"a": 5.45, "b": 7.42, "gamma": 83.9}}}, "values": {"surface_energy_J_per_m2": 1.57, "ionisation_energy_eV": 7.2, "electron_affinity_eV": 4.12, "ionisation_energy_hse06_eV": 7.84, "electron_affinity_hse06_eV": 3.79, "gap_at_face_eV": 2.67, "filled_surface_states_above_valence_top_eV": 0.4, "tensile_surface_stress_averaged_over_directions_N_per_m": 0.7, "outer_atoms_move_out_from_slab_middle_A": {"O": -0.08}, "moment_within_spheres_of_topmost_atoms_μB": {"Ni": 1.64}, "their_moment_within_spheres_in_the_crystal_μB": {"Ni": 1.67}}, "ground_state": {"method": "r²SCAN+U", "program": "dft", "energy_above_hull_meV_per_atom": 10, "magnetic_order": "antiferromagnetic"}, "notes_on_the_results": {"notes": ["Another cut of this face gives 1.64 J/m².", "The remaining notes are on the crystal's structure and ground state.", "The crystal lies 10 meV per atom above another structure of this formula, a measured one (COD 9007389) in space group R-3."]}, "run_times": {"this_property": ["The learned potential PET-OMat, first guess at the structure, which DFT may not use (10 atoms): 12 s on 4 vCPUs (AMD EPYC).", "The learned potential PET-OMat, screening and relaxations of candidate slabs, 5 runs (at most 96 atoms): from 76 s (1 face) to 5.9 min (13 faces) on 16 vCPUs, summing to 13 min.", "r²SCAN+U relaxation in a fixed cell, 4 runs (9 k-points, spin-polarised, cell with vacuum): from 67 s (50 atoms, 6 steps) to 3.1 min (70 atoms, 8 steps) on 16 vCPUs, summing to 7.3 min.", "r²SCAN+U single point, 20 runs (spin-polarised): from 8 s (20 atoms, 81 k-points) to 16 min (50 atoms, 110 k-points, cell with vacuum) on 16 vCPUs, summing to 63 min.", "r²SCAN+U single point, 4 runs (10 atoms, spin-polarised): from 15 s (96 k-points) to 37 s (120 k-points) on 4 vCPUs, summing to 98 s.", "r²SCAN+U single point (120 atoms, 49 k-points, spin-polarised, cell with vacuum): 24 min on 32 vCPUs (Intel Xeon).", "r²SCAN+U single point with band energies, 2 runs (70 atoms, 12 k-points, bands at 29 k-points, spin-polarised, cell with vacuum): 5.7 to 5.8 min each on 16 vCPUs (Intel Xeon).", "r²SCAN+U single point with band energies (10 atoms, 4×4×4 k-mesh, bands at 1 k-point, spin-polarised): 8 s on 4 vCPUs (Intel Xeon).", "HSE06 single point with band energies (10 atoms, 4×4×4 k-mesh, bands at 7 k-points, spin-polarised): 29 s on 16 vCPUs (AMD EPYC).", "HSE06 single point, 2 runs (50 atoms, 6 k-points, spin-polarised, cell with vacuum): 3.9 to 4.2 min each on 16 vCPUs.", "Together these used 40 vCPU-hours.", "These runs were for 7 cuts of its faces together."]}}